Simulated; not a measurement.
{"material": "amorphous Hf₅₇Al₄₃ oxide", "nominal_atomic_percent": {"Al": 15.44, "Hf": 20.47, "O": 64.09}, "how_its_cells_were_made": "The learned potential PET-MAD-S 1.6 cooled 6 melts of about 103 atoms (starting temperature 3800 to 4400 K) at 84 to 97 K/ps, with its pressure corrected to DFT's, to 45% of their starting temperature, and then to 300 K in a few ps. VASP, in r²SCAN+rVV10 without spin, then relaxed each glass's atoms and volume at 0 K. Springs kept the hot anions from pairing. So fast a quench leaves more disorder than a real glass has, and the composition may really crystallise or unmix.", "cell": "Number 3 of 6. One cell's values scatter about the glass's.", "atoms_in_the_cell": {"Al": 16, "Hf": 21, "O": 66}, "structure": {"method": "A learned potential's quench, last relaxed in r²SCAN+rVV10 by our DFT code.", "cubic_cell_side_angstrom": 10.631, "positions_angstrom": {"Al": [[5.25, 2.9, 3.83], [1.0, 9.61, 9.89], [10.09, 2.37, 10.49], [6.91, 1.87, 6.36], [3.06, 4.93, 7.3], [0.1, 2.03, 3.1], [6.53, 9.5, 7.16], [3.6, 1.91, 6.32], [7.82, 2.45, 3.21], [1.7, 2.42, 8.51], [6.11, 4.86, 5.91], [10.02, 2.0, 5.9], [4.98, 1.3, 8.67], [8.93, 4.85, 4.76], [0.81, 9.29, 2.47], [9.7, 0.66, 8.08]], "Hf": [[7.77, 3.72, 8.71], [8.44, 10.2, 4.43], [5.43, 3.19, 0.37], [8.68, 7.26, 6.78], [5.34, 6.39, 8.76], [1.55, 7.31, 4.77], [5.58, 8.29, 4.49], [5.84, 0.09, 2.28], [4.08, 5.88, 3.03], [2.73, 5.03, 10.39], [7.06, 5.59, 1.76], [8.96, 10.57, 1.11], [1.14, 10.02, 6.37], [6.46, 9.13, 10.15], [1.29, 7.2, 7.95], [8.66, 6.89, 10.04], [1.2, 4.11, 4.97], [2.74, 1.32, 0.71], [2.91, 0.32, 3.81], [0.16, 5.67, 2.27], [3.35, 8.48, 0.47]], "O": [[0.94, 2.05, 4.8], [7.66, 8.44, 8.17], [1.38, 9.45, 4.38], [6.97, 3.66, 6.81], [3.88, 2.06, 4.48], [5.25, 4.7, 1.85], [2.75, 3.51, 6.25], [3.27, 3.36, 0.72], [2.07, 4.12, 8.65], [7.46, 5.8, 8.47], [1.45, 1.06, 2.43], [9.56, 3.65, 9.47], [4.01, 1.01, 2.23], [5.11, 4.55, 4.46], [9.92, 3.82, 5.83], [1.74, 5.8, 6.35], [9.23, 1.82, 4.22], [6.69, 6.91, 0.05], [0.37, 3.78, 3.03], [4.59, 1.36, 10.45], [0.8, 7.51, 2.79], [8.11, 4.3, 3.23], [2.18, 5.43, 3.69], [6.29, 2.51, 9.21], [5.25, 1.69, 6.91], [4.81, 4.84, 9.83], [3.23, 1.67, 8.19], [5.89, 10.35, 8.58], [9.06, 6.2, 1.29], [2.28, 8.42, 6.74], [7.77, 0.72, 2.74], [2.58, 9.36, 2.11], [3.66, 7.43, 4.32], [1.62, 7.95, 9.84], [7.27, 4.22, 0.25], [7.68, 5.79, 5.62], [3.09, 6.27, 8.59], [0.21, 9.74, 0.78], [9.8, 9.86, 2.96], [8.53, 1.85, 7.32], [0.96, 5.25, 0.56], [9.96, 6.78, 8.49], [4.72, 8.11, 9.5], [0.47, 1.7, 7.46], [8.5, 8.76, 0.03], [6.93, 9.25, 3.31], [10.35, 5.86, 4.43], [9.35, 0.87, 9.82], [1.15, 2.03, 10.17], [3.39, 6.55, 1.17], [9.85, 0.09, 6.05], [0.25, 9.85, 8.33], [5.62, 8.18, 6.47], [8.14, 8.44, 5.36], [6.99, 0.14, 0.52], [4.83, 5.39, 7.01], [5.97, 6.78, 3.12], [10.62, 7.84, 6.26], [4.67, 9.98, 3.98], [9.67, 1.96, 1.54], [6.11, 2.41, 2.27], [2.6, 10.26, 10.19], [7.08, 0.07, 5.99], [6.72, 2.35, 4.64], [2.77, 0.39, 5.92], [5.15, 9.18, 1.11]]}}, "density": {"method": "The volume that VASP's r²SCAN+rVV10 gave after the learned potential's quench.", "known_error": "It was 4% from the measured density (root mean square) in 45 oxide glasses and dense films.", "g_per_cm3": 7.24}, "thermal_conductivity": {"method": "Calculated by the harmonic theory of Allen and Feldman, in r²SCAN+rVV10 without spin, by our plane-wave PAW DFT code. That relaxed the cell's atoms again at its volume, to 0.003 eV/Å, and found its force constants by perturbation theory, at 500 eV and Γ. They were interpolated to 4×4×4 wavevectors, with the long-ranged forces of the Born charges. A mode's diffusivity sums its couplings to the others by the heat flux, and we gave that sum's delta function a Gaussian's standard deviation of 1.3 meV, which is four spacings of the lower half of the modes. The modes have Bose–Einstein statistics, and the structure is frozen at every temperature. Anharmonicity, the long free paths of sound waves, any electrons' heat and a film's interfaces are left out.", "known_error": "It usually reads low, and it failed its check on films. For about 55 bulk oxide glasses at room temperature, it gave a median 0.8 of the measured value, and 0.65 to 1.1 for eight in ten. About a quarter of those were measured as diffusivities, which we multiplied by our own heat capacities. For 19 oxide and nitride films the median was 0.8 too, but that range was 0.5 to 1.6, and it predicted the changes between one laboratory's films no better than assuming none. In–Zn and In–Ga–Zn oxides read 0.45 to 0.75, and no oxide of Hf or Zr could be checked. Other temperatures are nearly unchecked, and the cold values can be much lower still, as Si₃N₄'s was at 100 K.", "at_300_k_w_per_m_k": 0.847, "along_x_y_and_z_at_300_k_w_per_m_k": [0.841, 0.776, 0.924], "by_temperature_w_per_m_k": {"100 K": 0.36, "150 K": 0.527, "200 K": 0.664, "250 K": 0.769, "300 K": 0.847, "400 K": 0.948, "500 K": 1.01, "600 K": 1.04}}, "dielectric_response": {"method": "Perturbation theory in r²SCAN+rVV10 by our DFT code, on a shifted 2×2×2 mesh, with the ions' part from the harmonic modes at Γ. One soft mode can dominate that part in a cell.", "known_error": "These weren't themselves checked against measurements. In 356 oxide cells both constants were a median 2% above those of a method in VASP, whose static constant erred by about 25% against measured oxides. That one was 1.6 to 1.8 times too high for five of nine films with much La or Zr, and only 0.4 to 0.6 of the four highest measured constants, those of Nb₂O₅, SrTa₂O₆, LaLuO₃ and a bismuth borate.", "electronic_dielectric_constant": 3.78, "static_dielectric_constant": 15.0, "mean_born_charges_e": {"Al": 2.95, "Hf": 4.77, "O": -2.23}}, "run_times": ["r²SCAN+rVV10 relaxation, perturbation theory with a field and Allen–Feldman sums in our DFT code (103 atoms): 715 s on 16 vCPUs (AMD EPYC)."]}